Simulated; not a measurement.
{"formula": "RhRuTaO6", "space_group": "P4_2nm", "property": "magnetic ground state among collinear orders", "method": {"name": "r²SCAN", "program": "dft", "known_error": "On insulators without a U in our tests, it told rightly whether a magnet has a net moment or is an antiferromagnet in 124 of 135, missed measured ordered moments by 0.4 μB on average, and gave an order to 9 of 22 that really have none. Its competing phases and elements may have used any of our builds. Put on one zero, their energies agreed within 0.13 meV per atom in nine of ten, but about one magnetic run in fifty ended in another state."}, "notes": ["The moments are spins alone, and a site's is that within a sphere whose radius is about 0.4 of its atom's shortest bond. That holds only a third to three quarters of a 4d or 5d ion's spin.", "A label such as O1 counts that element's sites, in the structure's order.", "The values with spin–orbit coupling rest on a further run, with no atom moved and the spins started along c. All the others leave it out.", "The magnetic orders were compared without spin–orbit coupling, which is strong on Ru, and can change which is lowest."], "caution": "Some of these results are doubtful; see the notes after them.", "values": {"magnetic_order": "antiferromagnetic", "kind_of_order_is_decided_in_this_method": true, "net_moment_μB_per_formula_unit": 0.0, "site_moments_μB": {"Ru": [0.99, -0.99], "O1": [0.05, -0.05], "O2": [0.06, -0.06], "O3": [0.06, -0.06]}, "with_spin_orbit": {"sizes_of_spin_moments_μB": {"Ru": 0.99}}, "without_it_on_the_same_k_points": {"sizes_of_spin_moments_μB": {"Ru": 0.99}}, "list_of_orders": [{"order": "the ground state's order (spins opposed in all of the Ru–Ru pairs at 4.65 Å and half at 5.63 Å)", "energy_meV_per_magnetic_atom": -41}, {"order": "spins opposed in half of the Ru–Ru pairs at 4.65 Å and half at 5.63 Å", "energy_meV_per_magnetic_atom": -28}, {"order": "spins opposed in none of the Ru–Ru pairs at 4.65 Å and all at 5.63 Å", "energy_meV_per_magnetic_atom": -26}, {"order": "spins opposed in none of the Ru–Ru pairs at 4.65 Å and half at 5.63 Å", "energy_meV_per_magnetic_atom": -14.6}, {"order": "parallel spins", "energy_meV_per_magnetic_atom": 0}]}, "structure": {"cell": {"a": 4.651, "c": 9.143}, "sites": [["Rh", "2a", 0, 0, 0], ["Ru", "2a", 0, 0, 0.3379], ["Ta", "2a", 0, 0, 0.6671], ["O", "4c", 0.1949, 0.1949, 0.1704], ["O", "4c", 0.1977, 0.1977, 0.5067], ["O", "4c", 0.202, 0.202, 0.83]], "relaxed_in": "r²SCAN", "starting_structure": "a calculated one from the Alexandria database"}, "ground_state": {"method": "r²SCAN", "program": "dft", "energy_above_hull_meV_per_atom": 25}, "notes_on_the_results": {"notes": ["By their coarse meshes of k-points, the list's energies can be several meV off.", "Spins are opposed in all of the Ru–Ru pairs at 4.65 Å and in half at 5.63 Å. The spins form (111) layers 1.5 Å apart, two up and two down.", "This is the lowest state found from 11 collinear starts. The list's distances and energies, per Ru, are from rougher runs with fewer k-points, on the structure relaxed from parallel spins. With the two compared states relaxed and with the full k-points, this state lies 41 meV per Ru below parallel spins. The list leaves out the state without moments, which lies at +254. In the list, the state at 0 is a metal.", "Without a U, the gap in r²SCAN of a compound with moments on an open d shell can be several times too narrow."]}}